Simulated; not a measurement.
{"formula": "W3MoSe6S2", "space_group": "P3m1", "property": "piezoelectric response", "method": {"name": "r²SCAN+rVV10, from the Berry phases and stresses of strained cells, the Born charges and the vibrations at Γ, at 0 K, with the response to a field in r²SCAN", "program": "dft", "known_error": "In our tests of r²SCAN on three crystals like wurtzite, d₃₃ was 2 to 20% from the measured one, and a soft crystal's coefficients, or those whose electrons' and atoms' parts largely cancel, can be much further off."}, "notes": ["The coefficients are the independent ones of one domain, in Voigt's notation, with x along a and y in the plane of a and b. e is for a held strain, and d for a free crystal. Both change sign in the inverted crystal.", "The values leave out spin–orbit coupling."], "caution": "Some of these results are doubtful; see the notes after them.", "structure": {"cell": {"a": 3.266, "c": 25.963}, "sites": [["W", "1a", 0, 0, 0], ["W", "1a", 0, 0, 0.5003], ["W", "1b", "1/3", "2/3", 0.2459], ["Mo", "1b", "1/3", "2/3", 0.7543], ["Se", "1a", 0, 0, 0.1813], ["Se", "1a", 0, 0, 0.3105], ["Se", "1a", 0, 0, 0.69], ["Se", "1a", 0, 0, 0.8187], ["Se", "1b", "1/3", "2/3", 0.4357], ["Se", "1b", "1/3", "2/3", 0.565], ["S", "1b", "1/3", "2/3", 0.059], ["S", "1b", "1/3", "2/3", 0.941]], "relaxed_in": "r²SCAN+rVV10", "starting_structure": "a calculated one from the Alexandria database"}, "values": {"largest_longitudinal_e_C_per_m2": 0.04, "largest_longitudinal_d_pC_per_N": 0.3, "largest_shear_d_pC_per_N": 0.5, "size_of_hydrostatic_d_pC_per_N": 0.0, "largest_longitudinal_g_mV_m_per_N": 2.0, "largest_thickness_coupling_k2_percent": 0.0, "largest_shear_thickness_coupling_k2_percent": 0.0, "largest_clamped_film_e31f_C_per_m2": 0.05, "largest_harvesting_figure_GPa": 0.02, "e_C_per_m2": {"e15": 0.0, "e22": 0.04, "e31": 0.0, "e33": 0.0}, "d_pC_per_N": {"d15": 0.0, "d22": 0.3, "d31": 0.0, "d33": 0.1}, "elastic_constants_GPa": {"C11": 212, "C12": 46.9, "C13": 11.0, "C33": 48.2, "C44": 15.8, "C14": 0.0}}, "ground_state": {"method": "r²SCAN+rVV10", "program": "dft", "energy_above_hull_meV_per_atom": 12, "magnetic_order": "none"}, "notes_on_the_results": {"notes": ["The longitudinal e is largest in size along (x, y, z) = (0.00, 1.00, 0.00), at +0.04 C/m². Of that, +0.01 comes from the electrons with the atoms held, and +0.03 from the atoms' shifts.", "A plate's most nearly longitudinal thickness vibration has a coupling k² of under 0.1%, however the plate is cut. A shear thickness vibration's k² is under 0.1% in any cut.", "In a film that its substrate holds in the plane, the transverse coefficient e₃₁,f, which is the charge on its faces for a stretch in the plane, is up to 0.05 C/m² in size, with the film's normal along (x, y, z) = (0.00, 1.00, 0.00). With that normal, e₃₁,f is −0.05 C/m² for a stretch along (x, y, z) = (1.00, 0.00, 0.00), against 0.00 for one across that. Of the −0.05, −0.01 comes from the electrons with the atoms held, and −0.04 from the atoms' shifts. The harvesting figure e₃₁,f²/ε is under 0.1 GPa.", "In size, the largest longitudinal d is 0.3 pC/N, along (x, y, z) = (0.00, 1.00, 0.02). The largest voltage coefficient g of a plate with electrodes on its faces, which is d over the free crystal's permittivity, both along its normal, is 2.0 mV m/N, along (x, y, z) = (0.00, 1.00, 0.03). The largest shear coefficient of any cut is 0.5 pC/N in size, with the field along a, and the shear in a plane that contains the field. The hydrostatic coefficient, which is the polarisation that an equal pressure on all sides gives, is 0.0 pC/N in size. For a field along the polar axis, in whichever sense gives the larger result, the least of the three principal strain coefficients is 0.0 pC/N. That is no further from zero than its error of 0.8 pC/N, so its sign isn't settled.", "No total e here reaches 0.1 C/m², and two programs' values can differ by 0.02 C/m², so e and the figures that follow from it are rough.", "The lowest vibration at Γ, at 16 cm⁻¹, is too near zero to tell whether the crystal would distort.", "The remaining notes are on the crystal's structure and ground state.", "At its size, the gap in r²SCAN+rVV10 is typically 20 to 40% too narrow, by our tests, and can be under half the real one."]}, "run_times": {"this_property": ["r²SCAN+rVV10 finite-difference Γ-point phonons with their ground state (12 atoms, 225 k-points): 3.8 min on 16 vCPUs (AMD EPYC).", "r²SCAN DFPT permittivity and Born charges with their ground state (12 atoms, 225 k-points, further k-points of its own for the field's response): 70 s on 16 vCPUs (AMD EPYC).", "r²SCAN+rVV10 single point with Berry-phase polarisation, 5 runs (12 atoms, 392 k-points): 15 to 38 s each on 16 vCPUs (AMD EPYC), summing to 2.4 min.", "Together these used 2.0 vCPU-hours."]}}